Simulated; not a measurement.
{"formula": "RbNaZrCl6", "space_group": "P-31c", "property": "effective masses", "method": {"name": "r²SCAN+rVV10 without spin–orbit coupling or phonons, as the bare bands' conductivity masses, averaged over each edge's carriers at 300 K", "program": "The DFT code and BoltzTraP2 26.3.1"}, "notes": ["A carrier's mass is the harmonic mean over directions.", "The distance to the next band is the least at one k-point, among the states within 0.1 eV of the edge.", "A density-of-states mass gives the effective density of states at 300 K, and can lie under the conductivity mass where a band isn't parabolic.", "Coordinates of k are in the reciprocal axes of the conventional cell.", "The remaining notes are on the crystal's structure and ground state.", "The gap of a halide in r²SCAN+rVV10 is typically 25 to 35% too narrow, by our tests."], "caution": "Some of these results are doubtful; see the notes after them.", "structure": {"cell": {"a": 6.917, "c": 13.5}, "sites": [["Rb", "2b", 0, 0, 0], ["Na", "2c", "1/3", "2/3", 0.25], ["Zr", "2d", "2/3", "1/3", 0.25], ["Cl", "12i", 0.0305, 0.3887, 0.643]], "relaxed_in": "r²SCAN+rVV10", "starting_structure": "a calculated one from the Alexandria database"}, "values": {"electron_mass_mₑ": 18, "electron_masses_by_direction_mₑ": {"in the ab plane": 18, "along c": 18}, "electron_density_of_states_mass_mₑ": 12, "effective_density_of_conduction_states_at_300_K_per_cm3": 1e+21, "conduction_bottom_at": "Γ", "distance_to_the_next_conduction_band_eV": 0.0, "hole_mass_mₑ": 26, "hole_masses_by_direction_mₑ": {"in the ab plane": 26, "along c": 24}, "hole_density_of_states_mass_mₑ": 27, "effective_density_of_valence_states_at_300_K_per_cm3": 3.5e+21, "valence_top_at": "near k = (0.19, 0.19, 0.36)", "distance_to_the_next_valence_band_eV": 0.0}, "ground_state": {"method": "r²SCAN+rVV10", "program": "dft", "energy_above_hull_meV_per_atom": 34, "magnetic_order": "none"}, "notes_on_the_results": {"notes": ["A check of the slopes at some points suggests that the interpolation makes the holes about 11% too heavy."], "on_the_method": {"known_error": "We have no test on bands as narrow as its electrons' and holes', whose masses depend strongly on the functional, and whose real carriers often hop as small polarons."}}, "run_times": {"this_property": ["r²SCAN+rVV10 single point with band energies, 5 runs (18 atoms, 32 k-points): from 8 s (bands at 117 k-points) to 59 s (bands at 320 k-points) on 16 vCPUs, summing to 1.8 min.", "r²SCAN+rVV10 single point with band energies (18 atoms, 32 k-points, bands at 1 k-point): 13 s on 4 vCPUs (Intel Xeon).", "BoltzTraP2, band interpolation and Boltzmann transport (18 atoms, 19 bands, 109 irreducible k-points): 8 s on 4 vCPUs (AMD EPYC).", "Together these used 31 vCPU-minutes."]}}